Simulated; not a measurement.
{"subject": "diamond with N on 3.12% of the C sites (5.5×10²¹ cm⁻³)", "series": ["Dopants on 3.12% of the C sites of diamond (5.5×10²¹ cm⁻³)", "N in diamond"], "host": {"name": "diamond", "space_group": "Fd-3m", "conventional_vectors_ang": {"a": [3.56, 0.0, 0.0], "b": [0.0, 3.56, 0.0], "c": [0.0, 0.0, 3.56]}, "about": "Its lattice was relaxed beforehand in our DFT code, with r²SCAN.", "conduction_edge_at": "0.73 of the way from Γ to X", "valence_edge_at": "Γ"}, "cell": {"about": "One neutral dopant in a periodic cell with the undoped lattice, so the dopants form an ordered array, all of them substitutional, with no pairs, clusters or compensating defects. It doesn't show whether so much can be dissolved, or how much of it would be active in a real sample. In particular, one neutral dopant can't form a negative DX centre by taking another's electron.", "formula": "C31N", "nearest_dopants_apart_ang": 6.2, "vectors_ang": [[-3.56, 3.56, 3.56], [3.56, -3.56, 3.56], [3.56, 3.56, -3.56]]}, "structure": {"method": "r²SCAN in VASP 6.6.1 (our patched build), on a k-mesh of 4×4×4, shifted off Γ, with our own optimiser. PBEsol first relaxed 6 starts with no symmetry in a cell of 64 atoms: the dopant on its site, with its neighbours moved out or in, with a bond broken in either of two ways, and shaken. r²SCAN then relaxed the lowest few there, each with the symmetry that it nearly had, and the best once more with no symmetry and a bond stretched. The lowest, and up to three others that might be lower at this concentration, were then relaxed in this cell. A form with less symmetry is taken only if it's lower by about 0.03 eV. In r²SCAN, a dopant whose valence differs from the replaced atom's began with a moment, and unless one is given lost it, or was lower without it. A hybrid's own relaxation, which wasn't run, might trap a carrier that this leaves free.", "site": "C site, beside 4 C", "point_group": "3m", "keeps_the_site's_symmetry": false, "dopant's_move_ang": 0.23, "bonds_ang": ["C 1.476", "C 1.476", "C 1.476", "C 2.015"], "moment_bohr_magnetons": 1.0, "the_replaced_atom's_bonds_ang": ["C 1.541", "C 1.541", "C 1.541", "C 1.541"], "atoms_near_the_dopant_ang": ["N 0.000 0.000 0.000", "C -0.779 -0.779 -0.983", "C 0.983 -0.779 0.779", "C -0.779 0.983 0.779", "C 1.163 1.163 -1.163", "C 0.133 -1.666 1.666", "C -1.666 0.133 1.666", "C -1.666 -1.666 -0.133", "C 1.895 0.132 1.643", "C -1.643 1.895 -0.132", "C 0.132 1.895 1.643", "C 0.132 -1.643 -1.895", "C 1.895 -1.643 -0.132", "C -1.643 0.132 -1.895", "C 0.145 1.924 -1.924", "C 1.924 1.924 -0.145", "C 1.924 0.145 -1.924", "C -0.745 -2.553 0.745", "C -2.553 -0.745 0.745", "C -0.745 -0.745 2.553", "C -2.542 1.015 -1.015", "C 1.015 -2.541 -1.015", "C 1.015 1.015 2.541", "C 2.791 -0.757 -1.024", "C -0.757 1.024 -2.791", "C -0.757 2.791 -1.024", "C 2.791 1.024 0.757", "C 1.024 -0.757 -2.791", "C 1.024 2.791 0.757"]}, "lattice_strain": {"method": "r²SCAN in VASP 6.6.1 (our patched build): the doped cell's stress, less the undoped cell's and corrected for the plane waves' cutoff and the forces left on its atoms, over the host's stiffness. This is the strain that would free the cell, to first order, averaged over the dopant's orientations. It includes the free carriers' own effect. The bands below are at the undoped lattice, and the gap's further change is the undoped host's under this strain, in r²SCAN.", "known_error": "Against measured lattices, for 17 dopants in Si, Ge, diamond, GaAs, GaSb and two oxides, the median error in the strain over the dopants' density was 0.25 Å³, or 9%, with every sign right, which passed our check. In those oxides, Nb's in SrTiO₃ was 1% too large, and Sn's in In₂O₃ 37% too small. It has no layered host.", "mean_linear_strain_percent": 0.287, "linear_strain_over_the_dopants'_density_ang3": 0.52, "gap's_further_change_eV": -0.02}, "bands": {"method": "Each method is a self-consistent run in VASP 6.6.1 (our patched build) on the structure above, with a Gaussian smearing of 0.08 eV and no spin–orbit coupling. Our own script unfolds its orbitals by projecting them on the host's Bloch states. A doped cell's band edge is where most of the weight of the host's edge state has gone, so the dopant's own states may lie in the gap beyond it. Where the dopant splits degenerate states, an edge or valley is the mean of those that fold onto one k-point of the cell. Changes are from the same cell with no dopant, and an edge's own shift is against the mean potential at the cores of the host's atoms beyond the dopant's neighbours. A share on an atom is that of the weight within all the atoms' spheres. Carriers count as free where over half of their orbital (or 35%, if that gives a whole number of them) lies on the host's few states nearest the edge, or nearly all on its nearest dozen, and the edge itself holds some. Two filled orbitals that share one such state evenly count as one. The plane waves reach 430 eV, with the PAW files C_GW and N_GW. Levels are from the doped cell's valence edge, and their ranges are over the k-points that were run. The dopant's own are the states with over a quarter of their weight on it, within the energies that were looked at. For these levels, an edge that isn't well defined is taken as the undoped cell's, aligned by the potential at the cores, or, in a cell with no free carriers or partly filled band, as its lowest empty level, if that is higher.", "known_error": "Which of a dopant's carriers are bound, and its own levels, weren't checked against measurements, and one dopant in a cell can't be a mixture of charge states. Mo on 6.25% of In₂O₃'s In sites has no free electrons here in HSE06, though measured Mo-doped films have 2 to 5×10²⁰ cm⁻³. In our tests on F in ZnO and Al in Si, a cutoff of 620 eV with finer grids moved the meta-GGAs' change of gap, Fermi level and mass by at most 1%. For Al in 54 atoms of Si, a finer k-mesh moved HSE06's by 3%, 1% and under 1%. The array's shape matters. For 147 dopants in two shapes of cell, scaled to one concentration, r²SCAN's change of gap differed by a median of 0.012 eV (28% of it), and for one in ten by over 0.04 eV, or more than its own size.", "HSE06, a screened hybrid": {"k_mesh": "3×3×3, through Γ", "spin": "It was started with a moment, and the array's moments are all parallel. An edge's level is the two spins' mean.", "outcome": "It gives no free carriers.", "moment_bohr_magnetons": {"cell": 1.0, "in_the_dopant's_sphere": 0.18, "in_its_neighbours'": 0.4}, "undoped_gap_eV": 5.296, "conduction_edge": {"shift_eV": -0.223, "weight_kept_percent": 62, "on_the_dopant_percent": 10.0, "split_in_the_minority_spin_between": [{"shift_eV": -0.543, "weight_percent": 62}, {"shift_eV": 0.431, "weight_percent": 28}], "minority_spin_over_majority_eV": -0.64}, "valence_edge": {"note": "It isn't well defined, since the dopant spreads its weight over levels that lie well apart.", "split_in_the_minority_spin_between": [{"shift_eV": -0.211, "weight_percent": 65}, {"shift_eV": 0.332, "weight_percent": 29}]}, "gap_between_the_cell's_filled_and_empty_bands_at_the_k_points_run_eV": 1.716, "impurity_bands_in_the_gap": [{"spin": "majority", "mean_eV": 2.37, "range_eV": [1.93, 2.69], "filled_percent": 100, "on_the_dopant_percent": 27, "on_its_neighbours_percent": 48, "can_hold_electrons": 1}], "dopant's_own_levels": [{"shell": "p", "lies": "in the gap", "spin": "majority", "mean_eV": 2.39, "range_eV": [2.22, 2.6], "filled_percent": 100, "on_the_dopant_percent": 27}], "energies_looked_at_eV": [-0.2, 8.6]}, "r²SCAN, a meta-GGA": {"k_mesh": "6×6×6, shifted off Γ", "spin": "It was started with a moment, and the array's moments are all parallel. An edge's level is the two spins' mean.", "outcome": "It gives no free carriers.", "moment_bohr_magnetons": {"cell": 1.0, "in_the_dopant's_sphere": 0.18, "in_its_neighbours'": 0.41}, "undoped_gap_eV": 4.331, "gap_change_eV": -0.095, "conduction_edge": {"shift_eV": -0.179, "weight_kept_percent": 69, "on_the_dopant_percent": 9.8, "split_in_the_minority_spin_between": [{"shift_eV": -0.444, "weight_percent": 69}, {"shift_eV": 0.428, "weight_percent": 20}], "minority_spin_over_majority_eV": -0.529}, "valence_edge": {"shift_eV": -0.084, "weight_kept_percent": 93, "on_the_dopant_percent": 6.5, "split_in_the_minority_spin_between": [{"shift_eV": -0.205, "weight_percent": 65}, {"shift_eV": 0.301, "weight_percent": 29}], "minority_spin_over_majority_eV": 0.068}, "gap_between_the_cell's_filled_and_empty_bands_at_the_k_points_run_eV": 0.975, "impurity_bands_in_the_gap": [{"spin": "majority", "mean_eV": 2.35, "range_eV": [1.91, 2.68], "filled_percent": 100, "on_the_dopant_percent": 28, "on_its_neighbours_percent": 47, "can_hold_electrons": 1}], "dopant's_own_levels": [{"shell": "p", "lies": "in the gap", "spin": "majority", "mean_eV": 2.35, "range_eV": [2.03, 2.68], "filled_percent": 100, "on_the_dopant_percent": 28}], "energies_looked_at_eV": [-0.1, 7.7], "notes": ["The cell's own gap is narrower than that between these edges, since other states lie between them."]}, "TASK, a meta-GGA made for band gaps": {"k_mesh": "6×6×6, shifted off Γ", "spin": "It was started with a moment, and the array's moments are all parallel. An edge's level is the two spins' mean.", "outcome": "It gives no free carriers.", "moment_bohr_magnetons": {"cell": 1.0, "in_the_dopant's_sphere": 0.18, "in_its_neighbours'": 0.43}, "undoped_gap_eV": 4.302, "conduction_edge": {"note": "It isn't well defined, since the dopant spreads its weight over levels that lie well apart.", "split_in_the_minority_spin_between": [{"shift_eV": -0.491, "weight_percent": 66}, {"shift_eV": 0.401, "weight_percent": 23}]}, "valence_edge": {"shift_eV": -0.103, "weight_kept_percent": 94, "on_the_dopant_percent": 6.5, "split_in_the_minority_spin_between": [{"shift_eV": -0.207, "weight_percent": 65}, {"shift_eV": 0.283, "weight_percent": 29}], "minority_spin_over_majority_eV": 0.094}, "gap_between_the_cell's_filled_and_empty_bands_at_the_k_points_run_eV": 0.903, "impurity_bands_in_the_gap": [{"spin": "majority", "mean_eV": 2.26, "range_eV": [1.79, 2.62], "filled_percent": 100, "on_the_dopant_percent": 27, "on_its_neighbours_percent": 47, "can_hold_electrons": 1}, {"spin": "minority", "mean_eV": 4.17, "range_eV": [3.53, 4.58], "filled_percent": 0, "on_the_dopant_percent": 19, "on_its_neighbours_percent": 41, "can_hold_electrons": 1}], "dopant's_own_levels": [{"shell": "p", "lies": "in the gap", "spin": "majority", "mean_eV": 2.29, "range_eV": [2.01, 2.62], "filled_percent": 100, "on_the_dopant_percent": 27}], "energies_looked_at_eV": [-0.1, 7.9]}, "LAK, a meta-GGA made for gaps and bonding": {"k_mesh": "6×6×6, shifted off Γ", "spin": "It was started with a moment, and the array's moments are all parallel. An edge's level is the two spins' mean.", "outcome": "It gives no free carriers.", "moment_bohr_magnetons": {"cell": 1.0, "in_the_dopant's_sphere": 0.18, "in_its_neighbours'": 0.42}, "undoped_gap_eV": 4.751, "gap_change_eV": -0.163, "conduction_edge": {"shift_eV": -0.239, "weight_kept_percent": 61, "on_the_dopant_percent": 10.0, "split_in_the_minority_spin_between": [{"shift_eV": -0.53, "weight_percent": 61}, {"shift_eV": 0.318, "weight_percent": 27}], "minority_spin_over_majority_eV": -0.581}, "valence_edge": {"shift_eV": -0.076, "weight_kept_percent": 93, "on_the_dopant_percent": 6.6, "split_in_the_minority_spin_between": [{"shift_eV": -0.201, "weight_percent": 65}, {"shift_eV": 0.329, "weight_percent": 29}], "minority_spin_over_majority_eV": 0.074}, "gap_between_the_cell's_filled_and_empty_bands_at_the_k_points_run_eV": 1.131, "impurity_bands_in_the_gap": [{"spin": "majority", "mean_eV": 2.46, "range_eV": [2.05, 2.79], "filled_percent": 100, "on_the_dopant_percent": 27, "on_its_neighbours_percent": 48, "can_hold_electrons": 1}], "dopant's_own_levels": [{"shell": "p", "lies": "in the gap", "spin": "majority", "mean_eV": 2.47, "range_eV": [2.17, 2.79], "filled_percent": 100, "on_the_dopant_percent": 28}], "energies_looked_at_eV": [-0.1, 8.1], "notes": ["The cell's own gap is narrower than that between these edges, since other states lie between them."]}, "agreement": "The methods agree on the number of free carriers. At the undoped lattice the gap narrows in r²SCAN and LAK."}, "run_times": ["PBEsol relaxation of a doped cell in VASP, 6 runs (64 atoms): 139 to 407 s each on 8 vCPUs (AMD EPYC).", "r²SCAN relaxation of a doped cell in VASP (64 atoms): 580 s on 16 vCPUs (AMD EPYC).", "r²SCAN relaxation of a doped cell in VASP, 2 runs (32 to 64 atoms): 308 to 314 s each on 8 vCPUs (AMD EPYC, Intel Xeon).", "r²SCAN relaxation of a doped cell in VASP (64 atoms): 1,680 s on 32 vCPUs (AMD EPYC).", "r²SCAN stress of the doped cell in VASP (32 atoms): 501 s on 8 vCPUs (AMD EPYC).", "r²SCAN stress of the undoped cell in VASP (32 atoms): 133 s on 8 vCPUs (AMD EPYC).", "r²SCAN bands of the doped cell in VASP (32 atoms): 185 s on 16 vCPUs (Intel Xeon).", "r²SCAN bands of the undoped cell in VASP (32 atoms): 148 s on 16 vCPUs (AMD EPYC).", "TASK bands of the doped cell in VASP (32 atoms): 247 s on 16 vCPUs (AMD EPYC).", "TASK bands of the undoped cell in VASP (32 atoms): 151 s on 16 vCPUs (AMD EPYC).", "LAK bands of the doped cell in VASP (32 atoms): 198 s on 16 vCPUs (AMD EPYC).", "LAK bands of the undoped cell in VASP (32 atoms): 89 s on 16 vCPUs (AMD EPYC).", "HSE06 bands of the doped cell in VASP (32 atoms): 682 s on 32 vCPUs (AMD EPYC).", "HSE06 bands of the undoped cell in VASP (32 atoms): 413 s on 32 vCPUs (AMD EPYC)."]}